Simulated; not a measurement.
{"formula": "YbAgO2", "space_group": "R-3m", "property": "surface energy and band edges", "of": {"face": "(0 1 -1 5)", "termination": "half a plane of O, with half a plane of Yb at 0.13 Å, half a plane of O at 0.26 Å and Ag at 1.29 Å beneath it as cut"}, "method": {"name": "r²SCAN on a slab", "program": "dft"}, "notes": ["The cut isn't flat, but goes round some atoms.", "The cut breaks 7.3 Yb–O (2.23 Å) and 3.7 Ag–O (2.06 Å) bonds per nm², for the two new faces together.", "The slab is bare and stoichiometric. A learned potential (PET-OMat) chose its cut and starting positions, from which r²SCAN relaxed it, with its middle held.", "The values leave out spin–orbit coupling.", "The remaining notes are on the crystal's structure and ground state.", "r²SCAN binds trivalent Yb too weakly, by about 0.6 eV for each Yb atom beyond its usual error, and divalent YbCl₂ by 0.4, in our tests against measurement. It also puts Yb's filled 4f levels too high, which narrows the gap of a compound of divalent Yb or closes it.", "Beside the open 4f shell of trivalent Ce, Eu or Yb, the gap in r²SCAN usually opens at the 4f levels, and was 4 to 8 times too narrow in our tests on five oxides.", "With spin–orbit coupling a gap in r²SCAN is usually too narrow, so it needn't be nearer the real one than the gap without.", "r²SCAN can choose the wrong magnetic order, or give one to a crystal that really has none."], "caution": "Some of these results are doubtful; see the notes after them.", "values": {"surface_energy_J_per_m2": null, "ionisation_energy_eV": null, "electron_affinity_eV": null}, "structure": {"cell": {"a": 3.435, "c": 18.54}, "sites": [["Ag", "3a", 0, 0, 0], ["Yb", "3b", 0, 0, 0.5], ["O", "6c", 0, 0, 0.1111]], "relaxed_in": "r²SCAN", "starting_structure": "a calculated one from the Materials Project", "slab": {"atoms": 64, "thickness_A": 18.6, "surface_cell": {"a": 3.43, "b": 15.85, "gamma": 90.0}}}, "ground_state": {"method": "r²SCAN", "program": "dft", "energy_above_hull_meV_per_atom": 0, "magnetic_order": "antiferromagnetic", "kind_of_order_is_decided_in_this_method": false}, "notes_on_the_results": {"notes": ["The slab, or the cell that it's set against, may not have kept the crystal's state of spins and orbitals, since the slab has under a quarter of that cell's gap. So its figures are unreliable, and none is given as a value.", "The remaining notes are on the crystal's structure and ground state.", "The magnetic order is undecided, since the lowest states are too close to rank with confidence.", "The gap depends on the order: in r²SCAN and on the same k-points, another state, with a net moment of 1.0 μB per formula unit, has a gap that is 0.16 eV narrower."], "on_the_method": {"known_error": "None applies, since it gives no value."}}, "run_times": {"this_property": ["The learned potential PET-OMat, first guess at the structure, which DFT may not use (8 atoms): 8 s on 4 vCPUs (AMD EPYC).", "The learned potential PET-OMat, screening and relaxations of candidate slabs, 3 runs (at most 96 atoms): from 45 s (1 face) to 4.4 min (12 faces) on 16 vCPUs (AMD EPYC), summing to 7.9 min.", "r²SCAN relaxation in a fixed cell, 9 runs (spin-polarised, cell with vacuum): from 41 s (16 atoms, 28 k-points, 5 steps) to 7.5 min (80 atoms, 8 k-points, 5 steps) on 16 vCPUs, summing to 27 min.", "r²SCAN single point, 14 runs (spin-polarised): from 36 s (16 atoms, 45 k-points, cell with vacuum) to 15 min (64 atoms, 64 k-points, cell with vacuum) on 16 vCPUs, summing to 41 min.", "r²SCAN single point, 2 runs (spin-polarised): 43 s (16 atoms, 15 k-points, cell with vacuum) and 75 s (8 atoms, 324 k-points) on 4 vCPUs (Intel Xeon).", "r²SCAN single point with band energies, 3 runs (spin-polarised, cell with vacuum): from 63 s (32 atoms, 45 k-points, bands at 37 k-points) to 6.4 min (128 atoms, 10 k-points, bands at 17 k-points) on 16 vCPUs, summing to 9.6 min.", "r²SCAN single point with band energies, 2 runs (8 atoms, bands at 1 k-point, spin-polarised): 7 s (64 k-points) and 11 s (169 k-points) on 4 vCPUs (Intel Xeon).", "HSE06 single point with band energies (8 atoms, 64 k-points, bands at 7 k-points, spin-polarised): 2.0 min on 16 vCPUs (AMD EPYC).", "HSE06 single point, with its SCF unconverged, 4 runs (spin-polarised, cell with vacuum): from 3.6 min (16 atoms, 15 k-points) to 51 min (40 atoms, 12 k-points) on 16 vCPUs, summing to 1.7 h.", "HSE06 single point, with its SCF unconverged, 2 runs (80 atoms, 6 k-points, spin-polarised, cell with vacuum): 82 min to 1.8 h each on 32 vCPUs (Intel Xeon).", "HSE06 single point, 2 runs (spin-polarised, cell with vacuum): 29 min (16 atoms, 15 k-points) and 2.6 h (32 atoms, 10 k-points) on 16 vCPUs (Intel Xeon).", "Together these used 201 vCPU-hours.", "These runs were for 4 cuts of its faces together."]}}